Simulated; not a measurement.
{"formula": "Na2GeO3", "space_group": "Cmc2_1", "property": "electronic permittivity and Born charges", "method": {"name": "HSE06 perturbation theory, with the ions held, on the structure from r²SCAN", "program": "dft", "known_error": "In our tests of HSE06 on 19 crystals without moments, the electronic permittivity was typically 2% from the measured one, and at worst 35% too low."}, "notes": ["The indices and the reflectance, at normal incidence, hold well below the gap and above the vibrations, and the polarisability is by Clausius and Mossotti's relation. A single permittivity is a mean over directions, and the single index and the reflectance follow from the mean electronic permittivity. The principal indices are listed lowest first, and the birefringence is their spread.", "Tensors have x along a and y in the plane of a and b, and a Born tensor is that of the atom at its site's listed position, with a row for each direction of the field. An element's sites are numbered in the structure's order.", "The structure's stability wasn't tested in HSE06.", "The remaining notes are on the crystal's structure and ground state.", "The gap in r²SCAN is typically 20 to 30% too narrow, by our tests."], "structure": {"cell": {"a": 10.85, "b": 6.219, "c": 4.888}, "sites": [["Na", "8b", 0.1676, 0.161, 0], ["Ge", "4a", 0, 0.3358, 0.4626], ["O", "4a", 0, 0.3946, 0.0975], ["O", "8b", 0.1367, 0.2039, 0.5235]], "relaxed_in": "r²SCAN", "starting_structure": "a measured one from the Crystallography Open Database"}, "values": {"electronic_permittivity": 2.48, "refractive_index": 1.57, "principal_refractive_indices": [1.567, 1.571, 1.585], "birefringence": 0.019, "reflectance_below_the_gap": 0.05, "electronic_polarisability_Å3_per_formula_unit": 6.5, "electronic_permittivity_tensor": [[2.45, 0, 0], [0, 2.47, 0], [0, 0, 2.51]], "born_charges_e": [{"site": "Na", "mean": 1.05, "tensor": [[1.07, 0.06, 0], [-0.09, 1.03, 0.01], [-0.02, 0.02, 1.04]]}, {"site": "Ge", "mean": 2.9, "tensor": [[2.6, 0, 0], [0, 2.91, -0.34], [0, 0.29, 3.21]]}, {"site": "O1", "mean": -1.8, "tensor": [[-1.06, 0, 0], [0, -1.9, 0.58], [0, 0.72, -2.44]]}, {"site": "O2", "mean": -1.6, "tensor": [[-1.84, 0.22, -0.07], [0.38, -1.54, 0.1], [-0.1, 0.02, -1.43]]}]}, "measured": ["Measured: refractive index 1.59 (orthorhombic, at 589 nm).", "Measured: refractive index 1.59 (orthorhombic, at 589 nm, single value)."], "ground_state": {"method": "r²SCAN", "program": "dft", "energy_above_hull_meV_per_atom": 0, "magnetic_order": "none"}, "run_times": {"this_property": ["HSE06 single point (12 atoms, 16 k-points): 13 s on 16 vCPUs (AMD EPYC).", "HSE06 DFPT permittivity and Born charges with their ground state (12 atoms, 16 k-points, further k-points of its own for the field's response): 35 s on 16 vCPUs (AMD EPYC).", "Together these used 13 vCPU-minutes."]}}